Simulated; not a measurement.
{"formula": "CoSbTe", "space_group": "Pmn2_1", "property": "Bader charges", "method": {"name": "r²SCAN, with Bader's analysis of the density", "program": "our DFT code", "known_error": "In our tests on over 100 crystals, our DFT code's and VASP's mean charges of an element differed by 0.01 e in the median, and by about 0.3 e at most, in perchlorates, where our DFT code's match a calculation with all the electrons."}, "notes": ["A Bader charge is not an oxidation state: in a salt it's usually smaller, and in an alloy it also counts how the atoms share the space.", "Our own script averages the atoms' charges, and gives any maximum of the density on a bond between two like atoms of a non-metal or metalloid to those atoms.", "Electrons between the atoms, as in an electride, count as an atom's unless the density has a maximum there.", "The values leave out spin–orbit coupling."], "values": {"mean_charges_e": {"Co": -0.05, "Sb": 0.24, "Te": -0.19}, "mean_basin_volumes_Å3": {"Co": 13.0, "Sb": 23.7, "Te": 26.1}}, "structure": {"cell": {"a": 3.851, "b": 5.244, "c": 6.217}, "sites": [["Co", "2a", 0, 0.2482, 0], ["Sb", "2a", 0, 0.4768, 0.359], ["Te", "2a", 0, 0.0329, 0.6346]], "relaxed_in": "r²SCAN", "starting_structure": "a calculated one from the Alexandria database"}, "ground_state": {"method": "r²SCAN", "program": "our DFT code", "energy_above_hull_meV_per_atom": 0, "magnetic_order": "none"}, "run_times": {"this_property": ["Our DFT code, r²SCAN single point with Bader charges (6 atoms, 700 k-points): 41 s on 4 vCPUs (AMD EPYC)."]}}